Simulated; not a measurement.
{"step": "CCHCHCH(C)O* → CCHCHCHO* + C*", "face": "Ru(10-11)", "about": "Part of a network of reactions for the thermal atomic layer deposition of Ru on itself. The slab was cut from the crystal at rev-vdW-DF2's lattice (a = 2.711, c = 4.276 Å), and is 6.5 Å thick, with its lowest 50% of atoms held. In rev-vdW-DF2 its surface energy is 10% above that of the lowest face that was tried, (0001). In rev-vdW-DF2's tests of this slab with Cl, CO and an adatom, a finer k-mesh than the energies' moved an energy of adsorption by up to 0.02 eV (1.0%), a wider cell (where the site was the same) by 0.008 eV (0.4%), and more held layers by 0.09 eV (4.8%), where the percentages are of those energies' mean size.", "method": "Plane-wave PAW DFT in our DFT code. rev-vdW-DF2 made the structures and vibrations, from starts that learned potentials proposed, and r²SCAN+rVV10, optB88-vdW and RPBE are single points on those structures. optB88-vdW is close kin to rev-vdW-DF2, so their agreement shows little, and RPBE has no dispersion, so it binds large fragments too weakly. A star marks what is adsorbed. Each fragment is alone in its cell on a clean face, where a film that grows is crowded and rough. Energies are electronic, with no zero-point energy unless they say so. The slab is Ru56, with its lowest 28 atoms held, in a cell of 0.93 nm² by 25 Å, with a dipole correction. Its k-mesh is 2×2 shifted for structures and 3×3 for energies, which are extrapolated from a Gaussian smearing of 0.2 eV. Each energy had a search for lower electronic states. rev-vdW-DF2's also tested for a magnet, and the other methods have spin only where it found one. Wavenumbers are with the slab held still, so by the reduced mass the stretch of a bond to one of its atoms is too low, by up to about half where that atom is much the lighter. Reactants and products are each at their lowest found, and apart, from runs that aren't among those timed here. Atoms count as bonded within 1.22 times the sum of their covalent radii plus 0.1 Å, and hollows of different stacking aren't told apart.", "search": "The learned potential PET-MAD began 18 scans and 40 guesses with the bonds half made, and refined the lowest, which it also tried at 24 other places. Another learned potential climbed from 32 copies of the lowest tops. DFT tried 3 of the lowest paths, and a lower one may exist. Moves between sites and conformers are taken to be faster than the step. One calculator jumped between all these structures, which is the likely cause of any warning on its trajectory's energy.", "known_errors": ["Against 15 barriers of small molecules on Ru, Rh, Ir and NiAl, derived from measurements (three are those of functionals that match molecular beams, one of them RPBE), the mean absolute error was 0.41 eV (46% of the mean size) in rev-vdW-DF2, 0.50 (55%) in r²SCAN+rVV10, 0.35 (39%) in optB88-vdW and 0.16 (18%) in RPBE. On average rev-vdW-DF2 put the 7 from the gas 0.56 eV (77%) too low, the 5 splittings on the surface 0.29 eV (31%) too low and the 3 recombinations 0.28 eV (22%) too high. In rev-vdW-DF2, 29 differences between them of over 0.2 eV (0.87 on average) were 58% off, and 86% had the right sign. So rev-vdW-DF2 missed our pass mark (0.2 eV and 25%, with differences under 50% off and 85% right in sign). RPBE met it. Trends between faces are barely tested. No measured case had a halogen, a precursor or a large ligand, or was on Mo or a silicide.", "A random 162 steps were searched again on PET-MAD alone, about three times as hard and from another seed. In rev-vdW-DF2 its top was over 0.1 eV lower (about 14% of a typical barrier) in 24, and that much higher in 11. Only 10 of the lower ones were converged saddles that lead to the products, and those were at most 0.5 eV lower.", "As a test of the program alone, VASP made r²SCAN+rVV10 single points on the same structures for 1099 steps of smaller fragments without spin. Its barriers differed from our DFT code's by a mean 0.004 eV (0.6% of their mean size), and by at most 0.03."], "outcome": "The top is a saddle that was converged on DFT's forces, with a negative curvature along its mode. DFT relaxations from its two sides gave the structures before and after it. Those could stop at 0.05 eV/Å, so either may be a shelf and no true minimum.", "top_above_the_reactants_eV": {"rev-vdW-DF2": 0.65, "r²SCAN+rVV10": 0.67, "optB88-vdW": 0.57, "RPBE": 0.59, "range": "0.10 eV, 16% of their mean size (0.10 eV without RPBE)"}, "reaction_energy_eV": {"rev-vdW-DF2": -1.2, "r²SCAN+rVV10": -1.4, "optB88-vdW": -1.09, "RPBE": -1.09, "range": "0.31 eV, 26% of their mean size (0.31 eV without RPBE)", "signs": "agree"}, "rates": {"about": "By transition-state theory, at kT/h over the highest in free energy of the top and the two sides, with no tunnelling, diffusion or count of equivalent paths. Where two fragments meet, a constant is per site, and is to be multiplied by both coverages. The adsorbate's atoms vibrate harmonically on a rigid slab, with imaginary modes and those under 50 cm⁻¹ raised to that, which understates the entropy of what is loosely bound.", "°C": [200, 300, 400], "forward": {"rev-vdW-DF2_zero_point_change_to_the_top_eV": -0.04, "rev-vdW-DF2_prefactor_over_the_top_at_300_°C_per_s": "8.7e+12", "log10_rate_constant_per_s": {"rev-vdW-DF2": [6.4, 7.6, 8.4], "r²SCAN+rVV10": [6.2, 7.4, 8.3], "optB88-vdW": [7.2, 8.2, 9.0], "RPBE": [7.0, 8.1, 8.8], "range": [1.0, 0.8, 0.7], "range_without_RPBE": [1.0, 0.8, 0.7]}}, "backward": {"rev-vdW-DF2_zero_point_change_to_the_top_eV": 0.0, "rev-vdW-DF2_prefactor_over_the_top_at_300_°C_per_s": "7.4e+12", "log10_rate_constant_per_s": {"rev-vdW-DF2": [-6.9, -3.4, -1.0], "r²SCAN+rVV10": [-9.2, -5.3, -2.6], "optB88-vdW": [-4.8, -1.7, 0.5], "RPBE": [-5.0, -1.9, 0.4], "range": [4.4, 3.6, 3.1], "range_without_RPBE": [4.4, 3.6, 3.1]}}}, "in_rev-vdW-DF2": {"apart": {"CCHCHCH(C)O*": "C to 4 Ru (×2); O to 2 Ru", "C*": "C to 5 Ru", "CCHCHCHO*": "C to 4 Ru; C to 1 Ru (×3); O to 2 Ru"}, "along_the_path": {"before": {"eV_against_the_top_on_the_structures_mesh": -0.64, "parting_C6–C8_Å": 1.52, "bonded": "C to 4 Ru; C to 3 Ru; O to 2 Ru"}, "top": {"eV_against_the_top_on_the_structures_mesh": 0.0, "parting_C6–C8_Å": 2.15, "bonded": "C to 4 Ru; C to 3 Ru; O to 2 Ru"}, "after": {"eV_against_the_top_on_the_structures_mesh": -0.3, "parting_C6–C8_Å": 3.2, "bonded": "C to 4 Ru; C to 3 Ru; O to 2 Ru"}}, "at_the_top": {"bonds_to_the_slab_Å": {"C1–Ru(s)": [2.11, 2.12, 2.17, 2.23], "C8–Ru(s)": [1.95, 1.97, 2.03], "O9–Ru(s)": [2.1, 2.14]}, "own_bonds_Å": {"C1–C2": 1.44, "C2–H3": 1.1, "C2–C4": 1.38, "C4–H5": 1.09, "C4–C6": 1.43, "C6–H7": 1.09, "C6–O9": 1.34}, "bader_charge_e": -1.45, "bader_charges_e": {"C1": -0.56, "C2": -0.02, "H3": 0.05, "C4": 0.0, "H5": 0.04, "C6": 0.6, "H7": 0.07, "C8": -0.58, "O9": -1.05}, "work_function_eV": {"clean": 5.2, "with_it": 4.59}, "d_band_centre_of_the_bonded_atoms_when_clean_eV": -1.38, "largest_move_of_a_slab_atom_Å": 0.1, "wavenumbers_cm-1": "358i 153 168 244 310 321 337 391 410 438 479 550 572 690 814 874 897 959 1049 1152 1182 1319 1390 1453 3031 3048 3082", "structure_Å": "C1 0.00 0.00 0.97; C2 0.27 0.13 2.38; H3 0.49 -0.79 2.94; C4 0.42 1.33 3.04; H5 0.85 1.34 4.04; C6 0.14 2.61 2.46; H7 0.37 3.51 3.03; C8 1.73 2.75 1.01; O9 -0.91 2.75 1.63; Ru(s) 1.29 -1.28 -0.23; Ru(s) 1.30 1.33 -0.28; Ru(s) -1.36 -1.33 0.04; Ru(s) -1.34 1.38 0.10; Ru(s) 1.29 4.18 -0.24; Ru(s) 3.53 2.75 0.07; Ru(s) -1.35 4.15 0.08"}}, "run_times": ["a search for a fragment's poses with the learned potential PET-MAD (65 atoms): 344 s on 16 vCPUs (AMD EPYC).", "a search for a step's saddles with the learned potential PET-MAD (65 atoms): 407 s on 16 vCPUs (AMD EPYC).", "rev-vdW-DF2 search for a saddle and its ends in our DFT code, with the learned potential PET-MAD choosing the steps (65 atoms): 692 s on 16 vCPUs (AMD EPYC).", "rev-vdW-DF2 relaxation of a slab in our DFT code (56 atoms): 27 s on 16 vCPUs (AMD EPYC).", "rev-vdW-DF2 single point on a slab in our DFT code, with a search for lower electronic states, 3 runs (56 to 65 atoms): 19 to 886 s each on 16 vCPUs (AMD EPYC, Intel Xeon).", "r²SCAN+rVV10 single point on a slab in our DFT code, with a search for lower electronic states, 2 runs (56 to 65 atoms): 107 to 147 s each on 16 vCPUs (AMD EPYC).", "optB88-vdW single point on a slab in our DFT code, with a search for lower electronic states, 2 runs (56 to 65 atoms): 68 to 93 s each on 16 vCPUs (Intel Xeon).", "RPBE single point on a slab in our DFT code, with a search for lower electronic states, 2 runs (56 to 65 atoms): 29 to 56 s each on 16 vCPUs (AMD EPYC).", "searches for saddles and their ends with a learned potential, and not DFT (65 atoms): 19 s on one shared H100.", "rev-vdW-DF2 force constants of an adsorbate by finite differences in our DFT code, 2 runs (65 atoms): 304 to 1,234 s each on 16 vCPUs (AMD EPYC, Intel Xeon)."]}